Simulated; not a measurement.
{"formula": "HfS2", "space_group": "R-3m", "property": "refractive index and optical absorption", "method": {"name": "r²SCAN+rVV10 by independent particles, moved to HSE06's gap, without excitons, local fields, phonons or spin–orbit coupling", "program": "dft", "known_error": "In our tests on 54 crystals with direct gaps over 1.2 eV, it missed the refractive index measured below the gap by 3% on average, while Abbe numbers were about a quarter too high, and absorption near the edge was often only half the measured."}, "notes": ["Local fields would lower the index and the absorption most for light polarised perpendicular to its layers. In our tests on four layered semiconductors, that index less the one within the layers was 0.2 to 0.6 too high, so a large birefringence may be half the real one, and a small one many times too small or of the wrong sign.", "The onsets share the error of HSE06's gap. In our tests on 150 semiconductors to which it gave 1 to 4 eV, HSE06 missed the measured gap by 0.3 eV on average, and was up to about 1 eV too narrow in ionic ones.", "The remaining notes are on the crystal's structure and ground state.", "The gap in r²SCAN+rVV10 is typically 20 to 30% too narrow, by our tests."], "caution": "Some of these results are doubtful; see the notes after them.", "structure": {"cell": {"a": 3.633, "c": 18.021}, "sites": [["Hf", "3a", 0, 0, 0], ["S", "6c", 0, 0, 0.2536]], "relaxed_in": "r²SCAN+rVV10", "starting_structure": "a calculated one from the Alexandria database"}, "values": {"refractive_index_at_long_wavelengths": 2.7, "electronic_permittivity": 7.31, "refractive_index_at_589_nm": 2.99, "refractive_index_at_589_nm_by_polarisation": {"across c": 3.16, "along c": 2.63}, "birefringence_at_long_wavelengths": 0.383, "birefringence_at_589_nm": 0.531, "abbe_number": null, "onset_of_direct_absorption_at_1_per_μm_eV": 2.97, "onset_above_band_gap_eV": 1.19, "onset_of_direct_absorption_at_10_per_μm_eV": 3.04, "direct_absorption_at_589_nm_per_μm": 0, "efficiency_of_an_ideal_solar_cell_0.5_μm_thick_by_direct_absorption_percent": 2.6}, "measured": ["Measured on HfS2 (CdI2 type, P-3m1): electronic permittivity 5.3 (in the basal plane, 298 K, infrared reflectance).", "Measured on HfS2 (P-3m1): electronic permittivity 6.2 (in the basal plane).", "Measured on HfS2 (P-3m1): refractive index 2.49."], "ground_state": {"method": "r²SCAN+rVV10", "program": "dft", "energy_above_hull_meV_per_atom": 7, "magnetic_order": "none"}, "notes_on_the_results": {"notes": ["Every transition is moved up by 0.64 eV, which makes the least direct gap 2.96 eV, as in HSE06. The band gap in HSE06 is 1.78 eV, and without phonons nothing is absorbed between the two.", "The transition across r²SCAN+rVV10's least direct gap, at Γ, is allowed: its Kane energy 2|p|²/m is 3.56 eV, as a mean over polarisations (5.3 across c and 0.16 along c). Several states lie at each end, and the Kane energy is summed over those at one end.", "The polarisations' onsets lie close together: their spread, from where one reaches 1 per μm to where all do, is 0.04 eV.", "Up to 10 eV, the mean ε₂, smoothed, has peaks of 17 at 3.6 eV and 9.3 at 7.1 eV.", "The mean index rises by 0.3212 from 656 to 486 nm, for an Abbe number of 6.2, which doesn't count, since with phonons the crystal would absorb some of that light across its indirect gap.", "Sunlight (AM1.5G) offers 20.3 mA/cm² above the band gap of 1.78 eV, of which a film 500 nm thick on a mirror, with no reflection at its front, absorbs 2.0 by direct transitions. With only the radiative loss of a perfect absorber with that gap, a film's efficiency would be 2.6%. With so indirect a gap a real film also absorbs with a phonon's help, as silicon does, and could be far more efficient.", "Spin–orbit coupling, which is left out, narrows the least direct gap by 0.10 eV, and may move the onsets by as much.", "The remaining notes are on the crystal's structure and ground state.", "The crystal lies 7 meV per atom above another structure of this formula, in space group P-3m1."]}, "run_times": {"this_property": ["HSE06 single point with band energies (3 atoms, 256 k-points, bands at 3 k-points): 17 s on 16 vCPUs (AMD EPYC).", "r²SCAN+rVV10 single point with independent-particle optics, 2 runs (3 atoms, 256 k-points): 5 s (1 k-point for the optics, 11 empty bands) and 30 s (19 empty bands) on 4 vCPUs (AMD EPYC).", "Together these used 6.9 vCPU-minutes."]}}